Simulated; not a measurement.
{"formula": "Sr2LaGaSe5", "space_group": "Cmc2_1", "property": "relaxed structure and formation energy", "method": {"name": "r²SCAN+rVV10", "program": "dft"}, "notes": ["A learned potential took the relaxation's first steps, and DFT finished it. No distortion of lower symmetry was looked for, except any that an order of spins or orbitals brings, so the crystal may be unstable against one.", "The hull is built from a list of measured and predicted phases of these elements, in the same method. Most of those were relaxed by a learned potential and then loosely by DFT, which in a few left the potential's cell as it was.", "A label such as Sr1 counts that element's sites, in the structure's order.", "Our list of phases has no other structure of this formula, so none was compared.", "The gap in r²SCAN+rVV10 is typically 20 to 30% too narrow, by our tests."], "values": {"formation_energy_eV_per_atom": -1.889, "energy_above_hull_meV_per_atom": 48, "cohesive_energy_eV_per_atom": 4.63, "band_gap_eV": 1.45, "gap_is_direct": true, "least_direct_gap_eV": 1.45, "density_g_per_cm3": 5.14, "volume_Å3_per_atom": 27.96, "magnetic_order": "none", "dimensions_of_bonding": 3, "is_polar": true, "nearest_neighbours_Å": {"Ga–Se": 2.35, "La–Se": 2.9, "Sr–Se": 3.09}, "neighbours": {"Sr1": "8 Se at 3.09 to 3.47 Å", "Sr2": "8 Se (6 at 3.12 to 3.20 and 2 at 3.87 to 3.94 Å) [1 more Se at 4.11 Å]", "La": "6 Se at 2.90 to 3.16 Å [LaSe₆ octahedron, angles 81 to 96°]", "Ga": "4 Se (1 at 2.35, 1 at 2.46 and 2 at 2.51 Å) [GaSe₄ tetrahedron, angles 98 to 115°]", "Se1": "2 Ga at 2.51 Å (112° apart), 1 La at 3.16 Å and 2 Sr at 3.47 and 3.94 Å", "Se2": "2 La at 2.92 Å and 3 Sr (2 at 3.20 and 1 at 3.45 Å)", "Se3": "1 Ga at 2.46 Å, 2 La at 3.03 Å and 3 Sr (2 at 3.30 and 1 at 3.87 Å)", "Se4": "1 La at 2.90 Å and 4 Sr (2 at 3.09 and 2 at 3.12 Å)", "Se5": "1 Ga at 2.35 Å and 4 Sr (2 at 3.13 and 2 at 3.22 Å)"}, "shortest_distances_of_other_pairs_Å": {"La–Ga": 3.75, "Sr–Ga": 3.9}, "lowest_mixture_of_other_formulas": [{"formula": "SrLa2Se4", "space_group": "I-42d", "share_of_atoms": 0.389, "formation_energy_eV_per_atom": -2.382, "structure_is_from": "the Materials Project"}, {"formula": "SrGa2Se4", "space_group": "Fddd", "share_of_atoms": 0.389, "formation_energy_eV_per_atom": -1.235, "structure_is_from": "OQMD"}, {"formula": "SrSe", "space_group": "Fm-3m", "share_of_atoms": 0.222, "formation_energy_eV_per_atom": -2.388, "structure_is_from": "the Materials Project"}], "energy_above_that_mixture_meV_per_atom": 48}, "structure": {"cell": {"a": 4.161, "b": 18.931, "c": 12.775}, "sites": [["Sr", "4a", 0, 0.1142, 0], ["Sr", "4a", 0, 0.1192, 0.3522], ["La", "4a", 0, 0.205, 0.6553], ["Ga", "4a", 0, 0.4447, 0.2569], ["Se", "4a", 0, 0.0381, 0.6506], ["Se", "4a", 0, 0.2962, 0.9948], ["Se", "4a", 0, 0.3224, 0.3229], ["Se", "4a", 0, 0.3576, 0.6741], ["Se", "4a", 0, 0.4963, 0.9186]], "relaxed_in": "r²SCAN+rVV10", "before_relaxation": {"source": "a calculated one from the Alexandria database", "space_group": "Cmc2_1", "cell": {"a": 4.198, "b": 19.299, "c": 12.855}, "sites": [["Sr", "4a", 0, 0.1143, 0], ["Sr", "4a", 0, 0.1183, 0.3542], ["La", "4a", 0, 0.2063, 0.6557], ["Ga", "4a", 0, 0.4429, 0.2531], ["Se", "4a", 0, 0.0416, 0.6449], ["Se", "4a", 0, 0.2967, 0.9961], ["Se", "4a", 0, 0.3221, 0.3222], ["Se", "4a", 0, 0.3571, 0.6743], ["Se", "4a", 0, 0.4976, 0.9154]]}}, "notes_on_the_results": {"notes": ["Through its 8 Se, Sr1 shares faces with 3 Sr, edges with 3 Sr, 3 La and 2 Ga, and corners with 4 Sr, 3 La and 2 Ga. Through its 8 Se, Sr2 shares faces with 3 Sr, edges with 3 Sr, 3 La and 2 Ga, and corners with 4 Sr, 3 La and 1 Ga. Through its 6 Se, La shares edges with 6 Sr, 2 La and 2 Ga, and corners with 6 Sr. Through its 4 Se, Ga shares edges with 4 Sr and 2 La, and corners with 3 Sr and 2 Ga (Ga–Se–Ga 112°).", "The formation energy is relative to fcc Sr (ferromagnetic in r²SCAN+rVV10, unlike the real metal; the moments lower that metal by about 8 meV per Sr atom), double hcp La, α-Ga and trigonal Se.", "No moments survive from a start with parallel spins.", "The band gap is direct, at Γ."], "on_the_method": {"known_error": "On compounds with a large volume per atom in our tests, it missed measured formation enthalpies by 0.06 eV per atom and volumes by 1.7% on average. Its competing phases and elements may have used any of our builds. Put on one zero, their energies agreed within 0.13 meV per atom in nine of ten, but about one magnetic run in fifty ended in another state."}}, "run_times": {"relaxation_and_ground_state": ["The learned potential PET-MAD, first guess at the structure, which DFT may not use (18 atoms): 16 s on 4 vCPUs (AMD EPYC).", "r²SCAN+rVV10 single point (18 atoms, 20 k-points, spin-polarised): 38 s on 4 vCPUs (AMD EPYC).", "r²SCAN+rVV10 single point (18 atoms, 80 k-points): 12 s on 16 vCPUs (AMD EPYC).", "r²SCAN+rVV10 relaxation (18 atoms, 20 k-points, 8 steps): 20 s on 16 vCPUs (AMD EPYC).", "r²SCAN+rVV10 single point with band energies (18 atoms, 20 k-points, bands at 48 k-points): 21 s on 16 vCPUs (AMD EPYC).", "r²SCAN+rVV10 single point with band energies, 2 runs (18 atoms, 20 k-points): 24 s (bands at 4 k-points) and 26 s (bands at 8 k-points) on 4 vCPUs (AMD EPYC).", "Together these used 21 vCPU-minutes."]}}